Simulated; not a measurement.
{"formula": "BP", "crystal": "BP", "space_group": "F-43m", "property": "how much a point defect lowers the lattice thermal conductivity", "of": {"defect": "Si on P's site", "site": "4c (0.25, 0.25, 0.25)", "charge": -1, "unpaired_electrons": 0, "guest's_distance_from_that_site_in_r²SCAN_Å": 0.0, "masses_amu": {"Si": 28.1, "P": 31.0}, "1e20_per_cm3_as_percent_of_the_atoms": 0.12}, "series": ["Defects on P's site in BP, at a charge of −1, as scatterers of heat", "Si on P's site in BP, at each charge, as a scatterer of heat", "Si on P's site in different crystals, at a charge of −1, as a scatterer of heat"], "method": {"programs": "VASP 6.6.1 for the forces, phono3py 4.13 for three-phonon scattering and the Boltzmann equation, FourPhonon 1.3 for four-phonon scattering, and our own scripts for the sum over the three lowest branches, isotope scattering (by Tamura's formula), relaxations, force constants and T-matrix", "steps": ["The defect's spin and starting structure were taken from a separate search of ours in VASP, among several structures.", "It was relaxed in r²SCAN in supercells of 64 and 216 sites, and from r²SCAN's structure in HSE06 and in PBEsol in 64, each at that method's own lattice constants, in a uniform background charge. Since one k-point can distort a defect in the small supercell, r²SCAN relaxed it there with 4 symmetric ones, and the force that one alone then leaves was taken out of the other two methods' relaxations. Its distances and stretching constants are given for the large supercell in r²SCAN, and for the small one in the other two.", "In each of those, force constants were calculated for the guest and its first neighbours, and for any far-moved or spin-bearing atoms and their neighbours, by moves of ±0.02 Å, with symmetry used for equivalent atoms. In r²SCAN's small supercell that was done for the nearest 17 atoms, out to about the second neighbours, and every method takes the outer ones' part from there. HSE06 and PBEsol take the change from the small supercell to the large one from r²SCAN. Further out, to about 9 Å, the change in the force constants comes from the defect's strain and the pure crystal's third-order constants.", "Each phonon's rate of scattering is the T-matrix's, which holds to all orders for one defect in an endless crystal (after Mingo and others, 2010). It's averaged over the defect's orientations, multiplied by the concentration, and added to the phonon's other rates. A rate that is given for a frequency is a weighted mean over the phonons within about 12% of it, each scaled to it as the fourth power (or within about 20% and as the square, for the pure crystal's). So near a sharp resonance it can be far from the rate at that very frequency. Mass and bonds interfere, so their separate parts don't add up to the whole. A resonance here is a frequency at which one scattering channel's phase shift rises through an odd multiple of π/2, where that channel scatters as strongly as it can. It may be sharp or very broad, and is counted only if the shift goes on by at least 0.1π before it falls back. The shifts are found with the crystal's spectrum smoothed over about 0.2% of its highest frequency, so a resonance that needs a sharper feature of that spectrum, such as a flat band's edge, isn't counted. In 200 tests on coarser grids of frequencies and wavevectors, 96% gave the same result within 3%. In the others the lowest resonance moved by up to 60%, or was found on only one grid.", "The pure crystal was relaxed in each method, at 0 K and with no thermal expansion. HSE06's was relaxed in r²SCAN with the hybrid's change in the forces and stress added, as found in a supercell of 64 atoms.", "Its harmonic force constants come from moving each atom by ±0.02 Å, in r²SCAN in a supercell of 216 atoms. HSE06's and PBEsol's are those, plus the method's own difference from r²SCAN in 64 atoms. Each supercell has one k-point, away from Γ, and a cutoff of 420 eV. The dipoles' long-range part has VASP's Born charges in PBEsol, and the electronic permittivity in r²SCAN from our DFT code.", "Its third- and fourth-order constants were fitted to the forces in small, randomly shaken supercells, in r²SCAN and in PBEsol. HSE06 has no fit of its own. It takes r²SCAN's, with the third order multiplied by 1.04, the ratio of the two methods' cubic forces in one shaken supercell.", "The conductivity is the lattice's alone, with three-phonon, four-phonon and natural isotope scattering, and is a mean over directions unless one is named. Relaxation times were summed over a mesh of 29,791 wavevectors, except in the three lowest branches, which our own script summed over 6,000 distinct ones that crowd towards Γ. There the three- and four-phonon rates are interpolated, with the three-phonon ones near Γ calculated on meshes two and four times as fine. For longer waves than were calculated, both are taken to fall as the square of the frequency. What the full solution of the Boltzmann equation adds to the relaxation times' result was taken from a mesh of 9,261 wavevectors, and the tunnelling between branches was added."], "known_error": "This method missed our pass mark against measurements at 300 K. For 11 impurities that give few free carriers, r²SCAN's added thermal resistivity is typically off by a factor of 1.6, either way, where the mark was 1.5. The worst three are off by 2.5 to 3, and the conductivity itself typically by 22%. Of 21 pairs of their samples that differ clearly, 15 are in the right order. A twelfth impurity gave no result. It's much worse for dopants that give free carriers. For five in Si, 3C-SiC and GaN, the measured added resistivity is typically four times r²SCAN's, and can be far more, probably because the carriers' own scattering is left out. So these values aren't those of a crystal with that many free carriers. The change in the force constants is cut off beyond the nearest atoms, in every method alike. Against r²SCAN's own forces for a frozen sound wave, on ten dopants, that put the bonds' part of the scattering off by about 10% in the middle of the acoustic band, and by a typical factor of 1.5 (2.7 at worst) at the lowest frequencies tested, either way. Against published calculations of 12 defects, r²SCAN's added resistivity is within 40% for nine. For three shallow dopants it's about two to four times smaller than theirs, which we haven't explained."}, "results": {"r²SCAN": {"mean_conductivity_at_300_K_without_free_carriers_W_per_m_K": {"pure": 452, "1e17 per cm³": 452, "1e18 per cm³": 451, "1e19 per cm³": 448, "1e20 per cm³": 424, "1e21 per cm³": 316}, "defects_per_cm3_that_lower_it_by": {"a tenth": 1.8e+20, "half": "over 1e21"}, "with_1e20_defects_per_cm3": {"fall_at_300_K_percent": 6.1, "added_thermal_resistivity_at_300_K_m_K_per_kW": 0.14, "conductivity_at_300_K_with_part_of_the_scattering_W_per_m_K": {"the change of mass alone": 445, "the change of the bonds alone": 415}, "other_conductivities_W_per_m_K": {"at 200 K": {"pure": 903, "with_defects": 813}, "at 400 K": {"pure": 297, "with_defects": 284}, "at 600 K": {"pure": 177, "with_defects": 173}, "with boundaries that limit free paths to 20 nm, at 300 K": {"pure": 34.1, "with_defects": 33.6}, "with boundaries that limit free paths to 100 nm, at 300 K": {"pure": 105, "with_defects": 101}, "with boundaries that limit free paths to 1000 nm, at 300 K": {"pure": 272, "with_defects": 254}}, "below_which_half_of_the_heat_is_carried_by_relaxation_times_at_300_K": {"frequency_THz": {"pure": 5.7}, "free_path_nm": {"pure": 540}}, "mean_scattering_rates_of_phonons_at_300_K_per_ns": {"1.5 THz": {"by_the_defects": 0.0015, "by_their_mass_alone": 0.0003, "by_their_bonds_alone": 0.0013, "in_the_pure_crystal": 2.3}, "2 THz": {"by_the_defects": 0.0046, "by_their_mass_alone": 0.00096, "by_their_bonds_alone": 0.004, "in_the_pure_crystal": 4.8}, "3 THz": {"by_the_defects": 0.023, "by_their_mass_alone": 0.0052, "by_their_bonds_alone": 0.021, "in_the_pure_crystal": 7.2}, "4 THz": {"by_the_defects": 0.074, "by_their_mass_alone": 0.018, "by_their_bonds_alone": 0.076, "in_the_pure_crystal": 6.8}, "6 THz": {"by_the_defects": 0.74, "by_their_mass_alone": 0.14, "by_their_bonds_alone": 0.93, "in_the_pure_crystal": 15}, "8 THz": {"by_the_defects": 6.1, "by_their_mass_alone": 0.79, "by_their_bonds_alone": 8.2, "in_the_pure_crystal": 36}}}, "lowest_resonance": "none up to 12 THz, below which over 90% of the pure crystal's heat is carried", "the_guest's_neighbours": [{"to": "4 B", "distance_Å": 2.01, "stretching_constant_eV_per_Å2": 9.9}], "P's_neighbours_in_the_pure_crystal": [{"to": "4 B", "distance_Å": 1.96, "stretching_constant_eV_per_Å2": 9.3}], "principal_stiffnesses_against_moving_that_atom_alone_eV_per_Å2": {"Si": [21.5, 21.5, 21.5], "P in the pure crystal": [23.3, 23.3, 23.3]}}, "HSE06": {"mean_conductivity_at_300_K_without_free_carriers_W_per_m_K": {"pure": 513, "1e17 per cm³": 513, "1e18 per cm³": 513, "1e19 per cm³": 508, "1e20 per cm³": 474, "1e21 per cm³": 338}, "defects_per_cm3_that_lower_it_by": {"a tenth": 1.4e+20, "half": "over 1e21"}, "with_1e20_defects_per_cm3": {"fall_at_300_K_percent": 7.6, "added_thermal_resistivity_at_300_K_m_K_per_kW": 0.16, "conductivity_at_300_K_with_part_of_the_scattering_W_per_m_K": {"the change of mass alone": 505, "the change of the bonds alone": 461}, "other_conductivities_W_per_m_K": {"at 200 K": {"pure": 1010, "with_defects": 892}, "at 400 K": {"pure": 339, "with_defects": 320}, "at 600 K": {"pure": 202, "with_defects": 195}, "with boundaries that limit free paths to 20 nm, at 300 K": {"pure": 35.3, "with_defects": 34.7}, "with boundaries that limit free paths to 100 nm, at 300 K": {"pure": 112, "with_defects": 107}, "with boundaries that limit free paths to 1000 nm, at 300 K": {"pure": 305, "with_defects": 280}}, "below_which_half_of_the_heat_is_carried_by_relaxation_times_at_300_K": {"frequency_THz": {"pure": 5.9}, "free_path_nm": {"pure": 550}}, "mean_scattering_rates_of_phonons_at_300_K_per_ns": {"1.5 THz": {"by_the_defects": 0.0017, "by_their_mass_alone": 0.00029, "by_their_bonds_alone": 0.0015, "in_the_pure_crystal": 2.2}, "2 THz": {"by_the_defects": 0.0053, "by_their_mass_alone": 0.00094, "by_their_bonds_alone": 0.0047, "in_the_pure_crystal": 4.2}, "3 THz": {"by_the_defects": 0.026, "by_their_mass_alone": 0.0051, "by_their_bonds_alone": 0.024, "in_the_pure_crystal": 6.2}, "4 THz": {"by_the_defects": 0.084, "by_their_mass_alone": 0.018, "by_their_bonds_alone": 0.088, "in_the_pure_crystal": 6.6}, "6 THz": {"by_the_defects": 0.86, "by_their_mass_alone": 0.14, "by_their_bonds_alone": 1.1, "in_the_pure_crystal": 12}, "8 THz": {"by_the_defects": 6.9, "by_their_mass_alone": 0.77, "by_their_bonds_alone": 9.4, "in_the_pure_crystal": 32}}}, "lowest_resonance": "none up to 12 THz, below which over 90% of the pure crystal's heat is carried", "the_guest's_neighbours": [{"to": "4 B", "distance_Å": 2.0, "stretching_constant_eV_per_Å2": 10.5}], "P's_neighbours_in_the_pure_crystal": [{"to": "4 B", "distance_Å": 1.96, "stretching_constant_eV_per_Å2": 10.1}], "principal_stiffnesses_against_moving_that_atom_alone_eV_per_Å2": {"Si": [22.0, 22.0, 22.0], "P in the pure crystal": [24.1, 24.1, 24.1]}}, "PBEsol": {"mean_conductivity_at_300_K_without_free_carriers_W_per_m_K": {"pure": 475, "1e17 per cm³": 475, "1e18 per cm³": 475, "1e19 per cm³": 471, "1e20 per cm³": 438, "1e21 per cm³": 312}, "defects_per_cm3_that_lower_it_by": {"a tenth": 1.4e+20, "half": "over 1e21"}, "with_1e20_defects_per_cm3": {"fall_at_300_K_percent": 7.8, "added_thermal_resistivity_at_300_K_m_K_per_kW": 0.18, "conductivity_at_300_K_with_part_of_the_scattering_W_per_m_K": {"the change of mass alone": 468, "the change of the bonds alone": 427}, "other_conductivities_W_per_m_K": {"at 200 K": {"pure": 938, "with_defects": 824}, "at 400 K": {"pure": 314, "with_defects": 296}, "at 600 K": {"pure": 187, "with_defects": 180}, "with boundaries that limit free paths to 20 nm, at 300 K": {"pure": 33.5, "with_defects": 32.8}, "with boundaries that limit free paths to 100 nm, at 300 K": {"pure": 104, "with_defects": 99.0}, "with boundaries that limit free paths to 1000 nm, at 300 K": {"pure": 280, "with_defects": 256}}, "below_which_half_of_the_heat_is_carried_by_relaxation_times_at_300_K": {"frequency_THz": {"pure": 5.5}, "free_path_nm": {"pure": 600}}, "mean_scattering_rates_of_phonons_at_300_K_per_ns": {"1.5 THz": {"by_the_defects": 0.0021, "by_their_mass_alone": 0.00033, "by_their_bonds_alone": 0.0018, "in_the_pure_crystal": 2.5}, "2 THz": {"by_the_defects": 0.0064, "by_their_mass_alone": 0.0011, "by_their_bonds_alone": 0.0058, "in_the_pure_crystal": 4.5}, "3 THz": {"by_the_defects": 0.031, "by_their_mass_alone": 0.0058, "by_their_bonds_alone": 0.03, "in_the_pure_crystal": 5.9}, "4 THz": {"by_the_defects": 0.1, "by_their_mass_alone": 0.021, "by_their_bonds_alone": 0.11, "in_the_pure_crystal": 6.4}, "6 THz": {"by_the_defects": 1.6, "by_their_mass_alone": 0.18, "by_their_bonds_alone": 2.2, "in_the_pure_crystal": 13}, "8 THz": {"by_the_defects": 8.4, "by_their_mass_alone": 0.91, "by_their_bonds_alone": 12, "in_the_pure_crystal": 41}}}, "lowest_resonance": "none up to 12 THz, below which over 90% of the pure crystal's heat is carried", "the_guest's_neighbours": [{"to": "4 B", "distance_Å": 2.0, "stretching_constant_eV_per_Å2": 10.0}], "P's_neighbours_in_the_pure_crystal": [{"to": "4 B", "distance_Å": 1.96, "stretching_constant_eV_per_Å2": 9.5}], "principal_stiffnesses_against_moving_that_atom_alone_eV_per_Å2": {"Si": [20.4, 20.4, 20.4], "P in the pure crystal": [22.4, 22.4, 22.4]}}}, "agreement": "At 300 K, 1e20 of these defects per cm³ lower the mean conductivity by 6.1% in r²SCAN, 7.6% in HSE06 and 7.8% in PBEsol. So the methods roughly agree on the added resistivity, whose largest value is 1.24 times the smallest. Beside that of the P that it replaces, the guest's mean stiffness is 8% lower in r²SCAN, 9% lower in HSE06 and 9% lower in PBEsol. In every method the change of the bonds alone scatters more than that of mass. None of them has a resonance in the range that was searched.", "structure": {"host": {"cell_in_Å": {"r²SCAN": {"a": 4.532}, "HSE06": {"a": 4.516}, "PBEsol": {"a": 4.521}}, "sites_in_r²SCAN": [["B", "4a", 0.0, 0.0, 0.0], ["P", "4c", 0.25, 0.25, 0.25]], "starting_structure": "a measured one from the Crystallography Open Database"}, "the_guest's_place_in_r²SCAN_as_fractions_of_the_cell": [0.25, 0.25, 0.25], "nearby_atoms_in_r²SCAN_in_Å_from_the_guest_with_x_along_a_and_y_in_the_plane_of_a_and_b": [["Si", 0.0, 0.0, 0.0], ["B", -1.16, -1.16, -1.16], ["B", 1.16, 1.16, -1.16], ["B", 1.16, -1.16, 1.16], ["B", -1.16, 1.16, 1.16], ["P", -2.27, -2.27, -0.01], ["P", 0.01, -2.27, 2.27], ["P", -2.27, 0.01, 2.27], ["P", 2.27, 2.27, -0.01], ["P", -2.27, -0.01, -2.27], ["P", 0.01, 2.27, -2.27], ["P", 2.27, -0.01, 2.27], ["P", 2.27, -2.27, 0.01], ["P", -0.01, -2.27, -2.27], ["P", 2.27, 0.01, -2.27], ["P", -2.27, 2.27, 0.01], ["P", -0.01, 2.27, 2.27]]}, "notes": {"on all the methods": ["These values are for this defect alone, spread at random, with no clusters or precipitates. The higher concentrations may be far more than the crystal can dissolve.", "A charged defect comes with free carriers or with other defects that balance its charge, and their own scattering is left out, as is any heat that carriers conduct. For a shallow dopant, the free carriers can scatter more than the dopant does.", "Spin–orbit coupling is left out.", "In r²SCAN, the added resistivity at 1e20 per cm³ changes by under 0.1% without the finest mesh of wavevectors, by relaxation times, and by 41% if the second neighbours' own force constants come from the strain alone. So the change in the bonds reaches far, and some of it probably lies beyond the atoms that were moved.", "The pure crystal's own force constants and scattering rates were calculated once beforehand, in 77 core-hours, which the runs below leave out.", "VASP prints its BRMIX warning once in a charged cell's first, rough run, since that starts from neutral atoms' density. That one is harmless."]}, "run_times": ["r²SCAN relaxation in VASP (64 atoms): 178 s on 32 vCPUs (AMD EPYC).", "r²SCAN relaxation in VASP, 2 runs (64 to 216 atoms): 35 to 340 s each on 16 vCPUs (Intel Xeon).", "r²SCAN force constants in VASP, 3 runs (64 to 216 atoms): 548 to 1,126 s each on 16 vCPUs (AMD EPYC, Intel Xeon).", "the change in the force constants, and the supercell's stability, 4 runs: 2 to 3 s each on 4 vCPUs (AMD EPYC).", "the T-matrix, and the Boltzmann equation in phono3py, 3 runs: 273 to 363 s each on 16 vCPUs (Intel Xeon).", "the scattering's phase shifts, for any resonances, 3 runs: 80 to 82 s each on 16 vCPUs (AMD EPYC).", "HSE06 relaxation in VASP (64 atoms): 160 s on 16 vCPUs (AMD EPYC).", "HSE06 force constants in VASP (64 atoms): 510 s on 16 vCPUs (AMD EPYC).", "PBEsol relaxation in VASP (64 atoms): 43 s on 16 vCPUs (AMD EPYC).", "PBEsol force constants in VASP (64 atoms): 90 s on 16 vCPUs (Intel Xeon)."]}